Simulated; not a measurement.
{"formula": "Zn2Ni3O8", "space_group": "C2/m", "property": "lattice thermal conductivity", "of": {"temperature_K": 300}, "method": {"name": "the phonons' Boltzmann equation with three-phonon, four-phonon and isotope scattering, and wave-like tunnelling between branches, on forces from r²SCAN+U", "program": "The DFT code, phono3py 4.13 and FourPhonon 1.3, with our own scripts for the force constants", "known_error": "In our test of r²SCAN near 300 K on 44 crystals that are bonded in three dimensions, it lay typically 13% above single crystals' measured values and 50% above polycrystals', and one in ten was off by a factor of 2."}, "notes": ["The crystal is taken as perfectly ordered, and any mixing of its elements on one kind of site, as in a solid solution, would usually lower the conductivity, and greatly if their masses differ widely.", "The conductivity is a mean over directions, for the perfect lattice as it is at 0 K, whether or not that survives to this temperature.", "The force constants were fitted to the forces in 108 randomly displaced supercells, with Born charges found by perturbation theory with r²SCAN+U.", "The strongest bonds set the cubic forces' share, which says little of a loosely held atom.", "The carriers' medians are weighted by the heat that each mode carries, and that of the free path needn't be the product of the other two. These medians follow whichever modes still carry the heat, so more scattering can raise them.", "Branches are counted from the lowest at each wavevector.", "The phonons' mesh has 630 wavevectors, and a listed mode's share of the heat is that of all its equivalent wavevectors together. The modes nearest Γ also stand for the longer waves that the mesh misses, so their shares, and those of the lowest frequencies, depend on the mesh.", "Tunnelling between branches is in the conductivity, and is left out of the shares of the heat and of the medians.", "The grains' walls are taken to scatter every phonon. The values by axis within one grain have the bulk crystal's tunnelling.", "An element's sites are numbered in the order in which the structure lists them.", "Wavevectors q are in the reciprocal axes of the conventional cell.", "The remaining notes are on the crystal's structure and ground state.", "In a compound of low-spin Fe, Co or Ni without moments, the gap in r²SCAN+U can be too wide as well as too narrow."], "caution": "The crystal's structure or ground state is in some doubt; see the notes after the results.", "structure": {"cell": {"a": 9.675, "b": 5.577, "c": 4.802, "beta": 103.52}, "sites": [["Zn", "4i", 0.2908, 0, 0.8847], ["Ni", "2a", 0, 0, 0], ["Ni", "4h", 0, 0.2516, 0.5], ["O", "4i", 0.1011, 0, 0.3791], ["O", "4i", 0.392, 0, 0.5816], ["O", "8j", 0.1132, 0.2262, 0.8712]], "relaxed_in": "r²SCAN+U (U = 2.4 eV on Ni)", "starting_structure": "a calculated one from the Alexandria database"}, "values": {"conductivity_W_per_m_K": 18, "conductivity_by_axis_W_per_m_K": {"a": 13, "b": 18, "c": 22}, "principal_conductivities_W_per_m_K": [13, 18, 22], "isotopically_pure_conductivity_W_per_m_K": 18, "conductivity_in_100_nm_grains_W_per_m_K": 8.8, "conductivity_by_axis_within_one_100_nm_grain_W_per_m_K": {"a": 5.7, "b": 9.7, "c": 11}, "frequency_below_which_heat_is_carried_in_100_nm_grains_cm-1": {"50%": 95, "90%": 293}, "percent_of_heat_by_the_lowest_three_branches_in_100_nm_grains": 69, "lattice_thermal_diffusivity_mm2_per_s": 5.8, "isochoric_heat_capacity_MJ_per_m3_K": 3.01, "heat_carriers": {"median_free_path_nm": 95, "median_speed_km_per_s": 3.9, "median_lifetime_ps": 22, "percent_of_heat_capacity_that_carries_half_the_heat": 0.55}, "frequency_below_which_heat_is_carried_cm-1": {"50%": 69, "90%": 221}, "percent_of_heat_by_frequency_cm-1": {"0 to 50": 30, "50 to 100": 45, "100 to 150": 11, "150 to 200": 3, "200 to 250": 3, "250 to 300": 3, "over 300": 5}, "percent_of_heat_by_branch": {"1": 25, "2": 35, "3": 23, "4": 2, "5": 1, "6": 1, "7 to 39": 12}, "modes_that_carry_the_most_heat": [{"branch": 3, "at": "q = (0, 0, 1/9)", "equivalent_wavevectors": 2, "frequency_cm-1": 56, "speed_km_per_s": 7.2, "lifetime_ps": 64, "percent_of_heat": 3.6}, {"branch": 3, "at": "q = (1/5, 0, 0)", "equivalent_wavevectors": 2, "frequency_cm-1": 48, "speed_km_per_s": 6.6, "lifetime_ps": 79, "percent_of_heat": 3.3}, {"branch": 3, "at": "q = (0, 1/7, 0)", "equivalent_wavevectors": 2, "frequency_cm-1": 64, "speed_km_per_s": 7.1, "lifetime_ps": 46, "percent_of_heat": 2.9}, {"branch": 1, "at": "q = (0, 0, 1/9)", "equivalent_wavevectors": 2, "frequency_cm-1": 23, "speed_km_per_s": 3.9, "lifetime_ps": 170, "percent_of_heat": 2.8}, {"branch": 2, "at": "q = (1/5, 0, 0)", "equivalent_wavevectors": 2, "frequency_cm-1": 17, "speed_km_per_s": 3.1, "lifetime_ps": 290, "percent_of_heat": 2.6}, {"branch": 2, "at": "q = (1/5, 0, −1/9)", "equivalent_wavevectors": 2, "frequency_cm-1": 33, "speed_km_per_s": 4.1, "lifetime_ps": 140, "percent_of_heat": 2.5}, {"branch": 2, "at": "q = (0, 1/7, 1/9)", "equivalent_wavevectors": 4, "frequency_cm-1": 49, "speed_km_per_s": 4.0, "lifetime_ps": 75, "percent_of_heat": 2.4}, {"branch": 3, "at": "q = (1/5, 0, −1/9)", "equivalent_wavevectors": 2, "frequency_cm-1": 66, "speed_km_per_s": 7.1, "lifetime_ps": 45, "percent_of_heat": 2.3}], "heat_capacity_weighted_anharmonic_linewidth_percent_of_frequency": 1.1, "cubic_forces_at_classical_thermal_displacements_percent_of_harmonic": 13, "four_phonon_percent_of_heat_carrying_phonons_scattering": 6, "tunnelling_percent_of_conductivity": 2}, "ground_state": {"method": "r²SCAN+U", "program": "dft", "energy_above_hull_meV_per_atom": 81, "magnetic_order": "none"}, "notes_on_the_results": {"notes": ["The direction of the lowest principal value lies 1° from the normal to b and c.", "The conductivity would be 6% higher without four-phonon scattering, and unchanged in the relaxation-time approximation.", "Our own correction for the longest sound waves, which phono3py's mesh samples poorly, gives 16% of the conductivity.", "Tunnelling isn't calculated again for the mean values without four-phonon scattering, with one isotope of each element and in grains, but is held at 0.31 W/(m K).", "By the fitted force constants, the lowest optical mode at Γ is 136 cm⁻¹, with 97% of its kinetic energy on Zn; and the lowest mode of the waves that double the cell, at the zone-boundary point q = (1, 0, 0), is 49 cm⁻¹, moving the atoms mostly along c, with 42% of its kinetic energy on Ni (28% on Ni2 and 14% on Ni1), 29% on Zn and 29% on O (13% on O3 and 10% on O1).", "A separate calculation of its harmonic spectrum, by frozen waves, found no imaginary mode at its own wavevectors.", "The remaining notes are on the crystal's structure and ground state.", "Learned potentials relaxed some other structures of this formula and put them higher, and DFT didn't calculate them, so one may still be lower."]}, "run_times": {"this_property": ["Drawing of randomly displaced supercells: 2 s on 4 vCPUs (Intel Xeon).", "r²SCAN+U single point, 90 runs: from 8 s (52 atoms, 12 k-points) to 36 s (65 atoms, 3×3×3 k-mesh) on 16 vCPUs (AMD EPYC), summing to 26 min.", "r²SCAN+U single point, 22 runs (39 atoms): from 23 s to 33 s (both of those: 18 k-points) on 4 vCPUs (AMD EPYC), summing to 11 min.", "r²SCAN+U DFPT permittivity and Born charges with their ground state (13 atoms, 216 k-points, 288-point k-mesh for the field's response in a reduced basis): 4.6 min on 16 vCPUs (AMD EPYC).", "phono3py and FourPhonon, phonon Boltzmann transport with three-phonon scattering and randomly sampled four-phonon processes, after a fit of force constants to given forces (13 atoms, 630 three-phonon q-points): 7.3 min on 16 vCPUs (AMD EPYC).", "Together these used 11 vCPU-hours."]}}